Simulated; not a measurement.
{"series": "Core levels of the products of the adsorption of SiH(NMe2)3 on the bare nonpolar faces of hexagonal semiconductors", "what_changes": "the compound", "about": "These values are gathered from the members' own records, and the series may have further members that aren't given here. A pair of members is compared in the methods that have both. The methods disagree on it if two put it in opposite orders, each by more than any stated margin, and it's otherwise too close to tell if one is within that margin. Signs are counted likewise. A percentage is null where the mean size is within the margin. Agreement between methods doesn't show that they're right.", "quantities": [{"quantity": "Si 2p3/2 binding energy from the clean face's vacuum level, in eV", "methods_and_checks": ["Plane-wave PAW DFT in VASP 6.6.1, as the difference of total energies with and without a core hole, corrected on a surface for the hole's periodic images. Each functional takes the same structure, which r²SCAN+rVV10 in our DFT code relaxed, mostly from a learned potential's proposal. Each element's binding energies are tied to one measured line, so the functionals' agreement on their size shows little, and it's their changes between members that test them. The runs have a frozen core, and on our test molecules r²SCAN's 2p shifts of Al, Si, P and S were on average 6 to 7% larger than all-electron PySCF's, by up to 0.6 eV, and some metals' were off by as large a share or more. A small shift whose initial- and final-state parts nearly cancel can be off by a larger one. A member with unlike atoms of an element gives the sort that its note names. Unless the quantity names an element, that atom can be of another element from one member to the next, as the one that binds comes first. Outside metals each face has its own zero, its vacuum level, so a change of binding energy between faces includes that of their potentials, and spectra wouldn't show it as it stands. Members can differ in their site and coverage, and their own records have the known errors."], "members": [{"member": "bare AlN(10-10)", "note": "2p3/2 of Si in C4H13N2Si, bonded to H and 2 N, and to N of the surface; its sort is unchecked against measurements", "r²SCAN": 106.38, "HSE06": 106.43, "PBEsol": 106.26}, {"member": "bare GaN(10-10)", "note": "2p3/2 of Si in C4H13N2Si, bonded to H and 2 N, and to N of the surface; its sort is unchecked against measurements", "r²SCAN": 106.5, "HSE06": 106.52, "PBEsol": 106.4}], "agreement": {"margin": 0.1, "all methods": {"on_each_member's_sign": {"agree": 2, "disagree": 0}, "on_each_pair's_order": {"agree": 0, "disagree": 0, "too_close_to_tell": 1}}, "HSE06 against r²SCAN": {"on_each_member's_sign": {"agree": 2, "disagree": 0}, "on_each_pair's_order": {"agree": 0, "disagree": 0, "too_close_to_tell": 1}, "mean_difference": 0.035, "mean_absolute_difference_as_percent_of_the_mean_size": 0.0, "mean_absolute_difference_in_changes_between_members_as_percent_of_their_mean_size": 25.0}, "PBEsol against r²SCAN": {"on_each_member's_sign": {"agree": 2, "disagree": 0}, "on_each_pair's_order": {"agree": 1, "disagree": 0}, "mean_difference": -0.11, "mean_absolute_difference_as_percent_of_the_mean_size": 0.1, "mean_absolute_difference_in_changes_between_members_as_percent_of_their_mean_size": 16.7}}}, {"quantity": "shift from free SiH(NMe2)3's Si bonded to H and 3 N, in eV", "methods_and_checks": ["Plane-wave PAW DFT in VASP 6.6.1, as the difference of total energies with and without a core hole, corrected on a surface for the hole's periodic images. Each functional takes the same structure, which r²SCAN+rVV10 in our DFT code relaxed, mostly from a learned potential's proposal. Each element's binding energies are tied to one measured line, so the functionals' agreement on their size shows little, and it's their changes between members that test them. The runs have a frozen core, and on our test molecules r²SCAN's 2p shifts of Al, Si, P and S were on average 6 to 7% larger than all-electron PySCF's, by up to 0.6 eV, and some metals' were off by as large a share or more. A small shift whose initial- and final-state parts nearly cancel can be off by a larger one. A member with unlike atoms of an element gives the sort that its note names. Unless the quantity names an element, that atom can be of another element from one member to the next, as the one that binds comes first. Outside metals each face has its own zero, its vacuum level, so a change of binding energy between faces includes that of their potentials, and spectra wouldn't show it as it stands. Members can differ in their site and coverage, and their own records have the known errors."], "members": [{"member": "bare AlN(10-10)", "note": "2p3/2 of Si in C4H13N2Si, bonded to H and 2 N, and to N of the surface; counted from free SiH(NMe2)3's Si bonded to H and 3 N; its sort is unchecked against measurements", "r²SCAN": 0.21, "HSE06": 0.23, "PBEsol": 0.18}, {"member": "bare GaN(10-10)", "note": "2p3/2 of Si in C4H13N2Si, bonded to H and 2 N, and to N of the surface; counted from free SiH(NMe2)3's Si bonded to H and 3 N; its sort is unchecked against measurements", "r²SCAN": 0.34, "HSE06": 0.32, "PBEsol": 0.31}], "agreement": {"margin": 0.1, "all methods": {"on_each_member's_sign": {"agree": 2, "disagree": 0}, "on_each_pair's_order": {"agree": 0, "disagree": 0, "too_close_to_tell": 1}}, "HSE06 against r²SCAN": {"on_each_member's_sign": {"agree": 2, "disagree": 0}, "on_each_pair's_order": {"agree": 0, "disagree": 0, "too_close_to_tell": 1}, "mean_difference": 0.0, "mean_absolute_difference_as_percent_of_the_mean_size": 7.3, "mean_absolute_difference_in_changes_between_members_as_percent_of_their_mean_size": 30.8}, "PBEsol against r²SCAN": {"on_each_member's_sign": {"agree": 2, "disagree": 0}, "on_each_pair's_order": {"agree": 1, "disagree": 0}, "mean_difference": -0.03, "mean_absolute_difference_as_percent_of_the_mean_size": 10.9, "mean_absolute_difference_in_changes_between_members_as_percent_of_their_mean_size": 0.0}}}, {"quantity": "N 1s binding energy from the clean face's vacuum level, in eV", "methods_and_checks": ["Plane-wave PAW DFT in VASP 6.6.1, as the difference of total energies with and without a core hole, corrected on a surface for the hole's periodic images. Each functional takes the same structure, which r²SCAN+rVV10 in our DFT code relaxed, mostly from a learned potential's proposal. Each element's binding energies are tied to one measured line, so the functionals' agreement on their size shows little, and it's their changes between members that test them. The runs have a frozen core, and on our test molecules r²SCAN's 2p shifts of Al, Si, P and S were on average 6 to 7% larger than all-electron PySCF's, by up to 0.6 eV, and some metals' were off by as large a share or more. A small shift whose initial- and final-state parts nearly cancel can be off by a larger one. A member with unlike atoms of an element gives the sort that its note names. Unless the quantity names an element, that atom can be of another element from one member to the next, as the one that binds comes first. Outside metals each face has its own zero, its vacuum level, so a change of binding energy between faces includes that of their potentials, and spectra wouldn't show it as it stands. Members can differ in their site and coverage, and their own records have the known errors."], "members": [{"member": "bare AlN(10-10)", "note": "1s of N in C4H13N2Si, bonded to 2 C and Si, and to Al of the surface; its sort is unchecked against measurements", "r²SCAN": 404.34, "HSE06": 404.38, "PBEsol": 404.45}, {"member": "bare GaN(10-10)", "note": "1s of N in C4H13N2Si, bonded to 2 C and Si, and to Ga of the surface; its sort is unchecked against measurements", "r²SCAN": 404.58, "HSE06": 404.61, "PBEsol": 404.7}], "agreement": {"margin": 0.1, "all methods": {"on_each_member's_sign": {"agree": 2, "disagree": 0}, "on_each_pair's_order": {"agree": 1, "disagree": 0}}, "HSE06 against r²SCAN": {"on_each_member's_sign": {"agree": 2, "disagree": 0}, "on_each_pair's_order": {"agree": 1, "disagree": 0}, "mean_difference": 0.035, "mean_absolute_difference_as_percent_of_the_mean_size": 0.0, "mean_absolute_difference_in_changes_between_members_as_percent_of_their_mean_size": 4.2}, "PBEsol against r²SCAN": {"on_each_member's_sign": {"agree": 2, "disagree": 0}, "on_each_pair's_order": {"agree": 1, "disagree": 0}, "mean_difference": 0.115, "mean_absolute_difference_as_percent_of_the_mean_size": 0.0, "mean_absolute_difference_in_changes_between_members_as_percent_of_their_mean_size": 4.2}}}, {"quantity": "shift from free SiH(NMe2)3's N bonded to 2 C and Si, in eV", "methods_and_checks": ["Plane-wave PAW DFT in VASP 6.6.1, as the difference of total energies with and without a core hole, corrected on a surface for the hole's periodic images. Each functional takes the same structure, which r²SCAN+rVV10 in our DFT code relaxed, mostly from a learned potential's proposal. Each element's binding energies are tied to one measured line, so the functionals' agreement on their size shows little, and it's their changes between members that test them. The runs have a frozen core, and on our test molecules r²SCAN's 2p shifts of Al, Si, P and S were on average 6 to 7% larger than all-electron PySCF's, by up to 0.6 eV, and some metals' were off by as large a share or more. A small shift whose initial- and final-state parts nearly cancel can be off by a larger one. A member with unlike atoms of an element gives the sort that its note names. Unless the quantity names an element, that atom can be of another element from one member to the next, as the one that binds comes first. Outside metals each face has its own zero, its vacuum level, so a change of binding energy between faces includes that of their potentials, and spectra wouldn't show it as it stands. Members can differ in their site and coverage, and their own records have the known errors."], "members": [{"member": "bare AlN(10-10)", "note": "1s of N in C4H13N2Si, bonded to 2 C and Si, and to Al of the surface; counted from free SiH(NMe2)3's N bonded to 2 C and Si; its sort is unchecked against measurements", "r²SCAN": 0.6, "HSE06": 0.59, "PBEsol": 0.54}, {"member": "bare GaN(10-10)", "note": "1s of N in C4H13N2Si, bonded to 2 C and Si, and to Ga of the surface; counted from free SiH(NMe2)3's N bonded to 2 C and Si; its sort is unchecked against measurements", "r²SCAN": 0.84, "HSE06": 0.82, "PBEsol": 0.79}], "agreement": {"margin": 0.1, "all methods": {"on_each_member's_sign": {"agree": 2, "disagree": 0}, "on_each_pair's_order": {"agree": 1, "disagree": 0}}, "HSE06 against r²SCAN": {"on_each_member's_sign": {"agree": 2, "disagree": 0}, "on_each_pair's_order": {"agree": 1, "disagree": 0}, "mean_difference": -0.015, "mean_absolute_difference_as_percent_of_the_mean_size": 2.1, "mean_absolute_difference_in_changes_between_members_as_percent_of_their_mean_size": 4.2}, "PBEsol against r²SCAN": {"on_each_member's_sign": {"agree": 2, "disagree": 0}, "on_each_pair's_order": {"agree": 1, "disagree": 0}, "mean_difference": -0.055, "mean_absolute_difference_as_percent_of_the_mean_size": 7.6, "mean_absolute_difference_in_changes_between_members_as_percent_of_their_mean_size": 4.2}}}, {"quantity": "C 1s binding energy from the clean face's vacuum level, in eV", "methods_and_checks": ["Plane-wave PAW DFT in VASP 6.6.1, as the difference of total energies with and without a core hole, corrected on a surface for the hole's periodic images. Each functional takes the same structure, which r²SCAN+rVV10 in our DFT code relaxed, mostly from a learned potential's proposal. Each element's binding energies are tied to one measured line, so the functionals' agreement on their size shows little, and it's their changes between members that test them. The runs have a frozen core, and on our test molecules r²SCAN's 2p shifts of Al, Si, P and S were on average 6 to 7% larger than all-electron PySCF's, by up to 0.6 eV, and some metals' were off by as large a share or more. A small shift whose initial- and final-state parts nearly cancel can be off by a larger one. A member with unlike atoms of an element gives the sort that its note names. Unless the quantity names an element, that atom can be of another element from one member to the next, as the one that binds comes first. Outside metals each face has its own zero, its vacuum level, so a change of binding energy between faces includes that of their potentials, and spectra wouldn't show it as it stands. Members can differ in their site and coverage, and their own records have the known errors."], "members": [{"member": "bare AlN(10-10)", "note": "1s of C in C4H13N2Si, bonded to 3 H and N; its sort is unchecked against measurements", "r²SCAN": 290.9, "HSE06": 290.9, "PBEsol": 290.85}, {"member": "bare GaN(10-10)", "note": "1s of C in C4H13N2Si, bonded to 3 H and N; the mean of 2 at 290.71 and 2 at 291.06 in r²SCAN; its sort is unchecked against measurements", "r²SCAN": 290.88, "HSE06": 290.87, "PBEsol": 290.81}], "agreement": {"margin": 0.1, "all methods": {"on_each_member's_sign": {"agree": 2, "disagree": 0}, "on_each_pair's_order": {"agree": 0, "disagree": 0, "too_close_to_tell": 1}}, "HSE06 against r²SCAN": {"on_each_member's_sign": {"agree": 2, "disagree": 0}, "on_each_pair's_order": {"agree": 0, "disagree": 0, "too_close_to_tell": 1}, "mean_difference": -0.005, "mean_absolute_difference_as_percent_of_the_mean_size": 0.0, "mean_absolute_difference_in_changes_between_members_as_percent_of_their_mean_size": null}, "PBEsol against r²SCAN": {"on_each_member's_sign": {"agree": 2, "disagree": 0}, "on_each_pair's_order": {"agree": 0, "disagree": 0, "too_close_to_tell": 1}, "mean_difference": -0.06, "mean_absolute_difference_as_percent_of_the_mean_size": 0.0, "mean_absolute_difference_in_changes_between_members_as_percent_of_their_mean_size": null}}}, {"quantity": "shift from free SiH(NMe2)3's C bonded to 3 H and N, in eV", "methods_and_checks": ["Plane-wave PAW DFT in VASP 6.6.1, as the difference of total energies with and without a core hole, corrected on a surface for the hole's periodic images. Each functional takes the same structure, which r²SCAN+rVV10 in our DFT code relaxed, mostly from a learned potential's proposal. Each element's binding energies are tied to one measured line, so the functionals' agreement on their size shows little, and it's their changes between members that test them. The runs have a frozen core, and on our test molecules r²SCAN's 2p shifts of Al, Si, P and S were on average 6 to 7% larger than all-electron PySCF's, by up to 0.6 eV, and some metals' were off by as large a share or more. A small shift whose initial- and final-state parts nearly cancel can be off by a larger one. A member with unlike atoms of an element gives the sort that its note names. Unless the quantity names an element, that atom can be of another element from one member to the next, as the one that binds comes first. Outside metals each face has its own zero, its vacuum level, so a change of binding energy between faces includes that of their potentials, and spectra wouldn't show it as it stands. Members can differ in their site and coverage, and their own records have the known errors."], "members": [{"member": "bare AlN(10-10)", "note": "1s of C in C4H13N2Si, bonded to 3 H and N; counted from free SiH(NMe2)3's C bonded to 3 H and N; its sort is unchecked against measurements", "r²SCAN": -0.23, "HSE06": -0.24, "PBEsol": -0.26}, {"member": "bare GaN(10-10)", "note": "1s of C in C4H13N2Si, bonded to 3 H and N; the mean of 2 at -0.42 and 2 at -0.07 in r²SCAN; counted from free SiH(NMe2)3's C bonded to 3 H and N; its sort is unchecked against measurements", "r²SCAN": -0.25, "HSE06": -0.27, "PBEsol": -0.3}], "agreement": {"margin": 0.1, "all methods": {"on_each_member's_sign": {"agree": 2, "disagree": 0}, "on_each_pair's_order": {"agree": 0, "disagree": 0, "too_close_to_tell": 1}}, "HSE06 against r²SCAN": {"on_each_member's_sign": {"agree": 2, "disagree": 0}, "on_each_pair's_order": {"agree": 0, "disagree": 0, "too_close_to_tell": 1}, "mean_difference": -0.015, "mean_absolute_difference_as_percent_of_the_mean_size": 6.2, "mean_absolute_difference_in_changes_between_members_as_percent_of_their_mean_size": null}, "PBEsol against r²SCAN": {"on_each_member's_sign": {"agree": 2, "disagree": 0}, "on_each_pair's_order": {"agree": 0, "disagree": 0, "too_close_to_tell": 1}, "mean_difference": -0.04, "mean_absolute_difference_as_percent_of_the_mean_size": 16.7, "mean_absolute_difference_in_changes_between_members_as_percent_of_their_mean_size": null}}}, {"quantity": "shift from the substrate's own line, of a surface atom that the species has changed, in eV", "methods_and_checks": ["Plane-wave PAW DFT in VASP 6.6.1, as the difference of total energies with and without a core hole, corrected on a surface for the hole's periodic images. Each functional takes the same structure, which r²SCAN+rVV10 in our DFT code relaxed, mostly from a learned potential's proposal. Each element's binding energies are tied to one measured line, so the functionals' agreement on their size shows little, and it's their changes between members that test them. The runs have a frozen core, and on our test molecules r²SCAN's 2p shifts of Al, Si, P and S were on average 6 to 7% larger than all-electron PySCF's, by up to 0.6 eV, and some metals' were off by as large a share or more. A small shift whose initial- and final-state parts nearly cancel can be off by a larger one. A member with unlike atoms of an element gives the sort that its note names. Unless the quantity names an element, that atom can be of another element from one member to the next, as the one that binds comes first. Outside metals each face has its own zero, its vacuum level, so a change of binding energy between faces includes that of their potentials, and spectra wouldn't show it as it stands. Members can differ in their site and coverage, and their own records have the known errors."], "members": [{"member": "bare AlN(10-10)", "note": "2p3/2 of surface Al bonded to 3 N, and to N of the species; its sort is unchecked against measurements", "r²SCAN": 0.11, "HSE06": 0.14, "PBEsol": 0.09}, {"member": "bare GaN(10-10)", "note": "2p3/2 of surface Ga bonded to 3 N, and to N of the species; its sort is unchecked against measurements", "r²SCAN": 0.17, "HSE06": 0.19, "PBEsol": 0.14}], "agreement": {"margin": 0.1, "all methods": {"on_each_member's_sign": {"agree": 1, "disagree": 0, "too_close_to_tell": 1}, "on_each_pair's_order": {"agree": 0, "disagree": 0, "too_close_to_tell": 1}}, "HSE06 against r²SCAN": {"on_each_member's_sign": {"agree": 2, "disagree": 0}, "on_each_pair's_order": {"agree": 0, "disagree": 0, "too_close_to_tell": 1}, "mean_difference": 0.025, "mean_absolute_difference_as_percent_of_the_mean_size": 17.9, "mean_absolute_difference_in_changes_between_members_as_percent_of_their_mean_size": null}, "PBEsol against r²SCAN": {"on_each_member's_sign": {"agree": 1, "disagree": 0, "too_close_to_tell": 1}, "on_each_pair's_order": {"agree": 0, "disagree": 0, "too_close_to_tell": 1}, "mean_difference": -0.025, "mean_absolute_difference_as_percent_of_the_mean_size": 17.9, "mean_absolute_difference_in_changes_between_members_as_percent_of_their_mean_size": null}}}]}